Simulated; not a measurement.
{"formula": "CeMnI6", "space_group": "P-31m", "property": "a calculation that gave no result", "of": {"calculation": "magnetocrystalline anisotropy", "settings": {"functional": "r2SCAN", "self-consistent": false}}, "method": {"name": "magnetocrystalline anisotropy, for the crystal as relaxed in r²SCAN+U+rVV10 (U = 1.7 eV on Mn)", "program": "dft"}, "notes": ["The remaining notes are on the crystal's structure and ground state.", "r²SCAN leaves the 4f electron of trivalent Ce at the Fermi level, which can make an insulator a metal. A partly filled 4f shell has several states in r²SCAN, and a calculation can end in one that is up to 0.1 eV per atom above the lowest.", "In our tests on five chlorides and bromides, the gap in r²SCAN with a U was up to 1.5 eV too narrow.", "With spin–orbit coupling a gap in r²SCAN+U+rVV10 is usually too narrow, so it needn't be nearer the real one than the gap without.", "r²SCAN+U+rVV10 can choose the wrong magnetic order, or give one to a crystal that really has none."], "caution": "The crystal's structure or ground state is in some doubt; see the notes after the results.", "structure": {"cell": {"a": 7.246, "c": 7.181}, "sites": [["Ce", "1a", 0, 0, 0], ["Mn", "1b", 0, 0, 0.5], ["I", "6k", 0.3262, 0, 0.2616]], "relaxed_in": "r²SCAN+U+rVV10 (U = 1.7 eV on Mn)", "starting_structure": "a calculated one from the Alexandria database"}, "ground_state": {"method": "r²SCAN+U+rVV10", "program": "dft", "energy_above_hull_meV_per_atom": 61, "magnetic_order": "ferromagnetic", "kind_of_order_is_decided_in_this_method": false}, "notes_on_the_results": {"notes": ["The anisotropy is not settled, since spin–orbit coupling cants the spins or mixes the levels too strongly for second variation to hold. Second variation gives K = −0.0255 MJ/m³, which isn't given as a value. Spin–orbit coupling is added to the collinear state by second variation. In r²SCAN the spin moments within atomic spheres are Ce 0.17, Mn 4.51 μB. This calculation leaves out the U, so its moments and gap differ from the ground state's. The net spin moment gives μ₀M = 0.18 T. Without spin–orbit coupling, and on a rough k-mesh, the gap is about 0.7 eV. The finest k-mesh has 480 points, with 179 empty bands and a smearing of 0.05 eV.", "The remaining notes are on the crystal's structure and ground state.", "The crystal's relaxation began in space group C2/m with 8 atoms in the primitive cell, and ended within 0.03 Å of the higher symmetry of space group P-31m.", "Another structure of this formula, one built by analogy with a form of BaUI₆, in space group C2/c, lies 17 meV per atom below the crystal.", "The magnetic order is undecided, since the lowest states are too close to rank with confidence. The spins lie 7.2 Å or more apart and hardly couple, so they would be paramagnetic at all but the lowest temperatures.", "Its Ce comes out tetravalent, with no moment, which is doubtful in a compound without N, O, F or Cl: in our tests Ce was trivalent in all 30 such compounds that had a gap and a measured structure, though most of their formulas ask for that. So the real crystal, if it exists, may have moments on Ce, and then a narrower gap or none, whatever the method's usual error."]}, "run_times": {"this_calculation": ["r²SCAN single point with force-theorem magnetic anisotropy (8 atoms, 60 k-points, spin-polarised): 4.0 min on 4 vCPUs (Intel Xeon).", "r²SCAN single point with force-theorem magnetic anisotropy (8 atoms, 60 k-points, 480-point k-mesh for the non-self-consistent bands, spin-polarised): 4.2 min on 16 vCPUs (Intel Xeon).", "pymatgen, Ewald sums of magnetic dipoles: 1 s on 4 vCPUs (AMD EPYC).", "Together these used 83 vCPU-minutes."]}}